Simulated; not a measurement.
{"formula": "InAs3O9", "space_group": "Cc", "property": "dielectric response", "method": {"name": "r²SCAN perturbation theory, at 0 K", "program": "dft", "known_error": "In our tests against measurements, in r²SCAN, electronic permittivities of main-group and closed-shell compounds were typically 4% too high (65 crystals), and static ones under 20 were 4% off (85, mostly measured at room temperature)."}, "notes": ["The indices and the reflectance, at normal incidence, hold well below the gap and above the vibrations, and the polarisability is by Clausius and Mossotti's relation. A single permittivity is a mean over directions, and the single index and the reflectance follow from the mean electronic permittivity. The principal indices are listed lowest first, and the birefringence is their spread.", "Tensors have x along a and y in the plane of a and b, and a Born tensor is that of the atom at its site's listed position, with a row for each direction of the field. An element's sites are numbered in the structure's order.", "The listed frequencies are harmonic, at Γ and transverse, with each degenerate set given once. Stability away from Γ wasn't calculated.", "The static permittivity is for a cell that keeps its shape, so it leaves out any part from a piezoelectric strain.", "The remaining notes are on the crystal's structure and ground state.", "The gap in r²SCAN is typically 20 to 30% too narrow, by our tests."], "structure": {"cell": {"a": 14.085, "b": 6.863, "c": 10.037, "beta": 128.02}, "sites": [["In", "4a", 0, 0.2338, 0], ["As", "4a", 0.1374, 0.4209, 0.8239], ["As", "4a", 0.2591, 0.0596, 0.7786], ["As", "4a", 0.3616, 0.393, 0.6772], ["O", "4a", 0.0302, 0.3335, 0.8267], ["O", "4a", 0.0985, 0.4853, 0.1458], ["O", "4a", 0.1301, -0.0002, 0.0969], ["O", "4a", 0.2202, 0.4024, 0.4793], ["O", "4a", 0.2457, 0.2408, 0.8896], ["O", "4a", 0.3417, 0.1062, 0.423], ["O", "4a", 0.3522, 0.161, 0.7378], ["O", "4a", 0.3628, 0.4449, 0.2987], ["O", "4a", 0.4773, 0.3903, 0.6751]], "relaxed_in": "r²SCAN", "starting_structure": "a calculated one from the Alexandria database"}, "values": {"static_permittivity": 6.68, "electronic_permittivity": 3.02, "ionic_permittivity": 3.66, "refractive_index": 1.74, "principal_refractive_indices": [1.719, 1.743, 1.748], "birefringence": 0.029, "reflectance_below_the_gap": 0.072, "electronic_polarisability_Å3_per_formula_unit": 18.3, "static_permittivity_tensor": [[6.58, 0, -0.09], [0, 7.21, 0], [-0.09, 0, 6.24]], "electronic_permittivity_tensor": [[3.04, 0, -0.03], [0, 3.04, 0], [-0.03, 0, 2.96]], "born_charges_e": [{"site": "In", "mean": 3.75, "tensor": [[3.82, 0, -0.65], [-0.19, 3.79, 0.03], [0.66, 0.15, 3.63]]}, {"site": "As1", "mean": 3.66, "tensor": [[3.79, -0.05, 0.62], [-0.08, 3.57, -0.34], [-0.67, 0.69, 3.6]]}, {"site": "As2", "mean": 3.68, "tensor": [[3.77, -0.45, 0.23], [0.58, 4.09, 0.4], [-0.25, -0.23, 3.19]]}, {"site": "As3", "mean": 3.71, "tensor": [[3.51, 0.93, 0.01], [-0.68, 3.66, -0.35], [-0.26, 0.24, 3.96]]}, {"site": "O1", "mean": -1.58, "tensor": [[-2.29, -0.54, 0.42], [-0.45, -1.2, 0.19], [0.49, 0.12, -1.24]]}, {"site": "O2", "mean": -1.56, "tensor": [[-1.16, -0.05, -0.02], [0.13, -1.61, -0.76], [0.18, -0.73, -1.92]]}, {"site": "O3", "mean": -1.58, "tensor": [[-1.46, 0.4, -0.62], [0.56, -1.59, 0.71], [-0.49, 0.43, -1.68]]}, {"site": "O4", "mean": -1.8, "tensor": [[-1.18, 0.2, -0.57], [0.38, -1.38, 0.9], [-0.57, 0.82, -2.84]]}, {"site": "O5", "mean": -1.78, "tensor": [[-1.92, 1.21, 0.15], [1.09, -2.34, -0.23], [0.36, -0.39, -1.09]]}, {"site": "O6", "mean": -1.58, "tensor": [[-1.42, -0.45, -0.36], [-0.41, -1.83, -0.63], [-0.41, -0.56, -1.48]]}, {"site": "O7", "mean": -1.8, "tensor": [[-2.01, -1.11, 0.35], [-1.06, -2.28, 0.43], [0.45, 0.5, -1.09]]}, {"site": "O8", "mean": -1.55, "tensor": [[-1.18, 0.13, 0.03], [-0.17, -1.68, 0.72], [0.14, 0.77, -1.8]]}, {"site": "O9", "mean": -1.57, "tensor": [[-2.28, 0.21, 0.41], [0.41, -1.18, -0.17], [0.37, -0.19, -1.26]]}], "infrared_active_frequencies_cm-1": [64, 77, 83, 84, 90, 93, 98, 117, 122, 124, 126, 137, 150, 152, 163, 172, 173, 179, 190, 195, 196, 202, 209, 219, 225, 234, 238, 255, 258, 261, 266, 280, 288, 294, 297, 316, 321, 322, 332, 351, 355, 359, 366, 381, 385, 399, 400, 406, 414, 438, 446, 493, 509, 520, 522, 543, 547, 778, 801, 812, 823, 855, 866, 905, 909, 911, 925, 926, 928, 935, 936, 947, 947, 963, 1007], "permittivity_that_each_adds": [0.03, 0.08, 0.0, 0.02, 0.07, 0.01, 0.01, 0.02, 0.09, 0.01, 0.0, 0.02, 0.25, 0.04, 0.0, 0.0, 0.04, 0.14, 0.01, 0.03, 0.2, 0.07, 0.04, 0.2, 0.15, 0.03, 0.01, 0.02, 0.05, 0.15, 0.04, 0.32, 0.0, 0.06, 0.04, 0.21, 0.0, 0.0, 0.0, 0.11, 0.01, 0.0, 0.01, 0.02, 0.07, 0.01, 0.04, 0.09, 0.0, 0.04, 0.0, 0.01, 0.05, 0.05, 0.0, 0.03, 0.0, 0.1, 0.0, 0.14, 0.0, 0.14, 0.04, 0.0, 0.02, 0.0, 0.0, 0.02, 0.0, 0.07, 0.02, 0.02, 0.03, 0.01, 0.0], "other_optical_frequencies_cm-1": [], "highest_polar_longitudinal_frequency_cm-1": 1008}, "ground_state": {"method": "r²SCAN", "program": "dft", "energy_above_hull_meV_per_atom": 22, "magnetic_order": "none"}, "notes_on_the_results": {"notes": ["Of the 3.66 that the ions add to the mean permittivity, 0.32 comes from the vibration at 280 cm⁻¹ (kinetic energy 75% O and 22% As). The lowest vibration that adds 0.1 or more is at 150 cm⁻¹ (54% O, 35% In and 11% As), and adds 0.25. The polar vibrations' mean frequency, weighted by what each adds and taken over inverse squares, is 201 cm⁻¹. That leaves out those under 77 cm⁻¹, which together add only 0.03.", "The lowest optical vibration's kinetic energy is 55% O, 28% As and 17% In, and the highest one's 81% O and 19% As."]}, "run_times": {"this_property": ["r²SCAN DFPT Γ-point phonons, permittivity and Born charges with their ground state (26 atoms, 30 k-points, further k-points of its own for the field's response): 3.2 min on 16 vCPUs (Intel Xeon)."]}}